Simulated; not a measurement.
{"formula": "Pt8Ga2As", "space_group": "P4/mmm", "property": "optical response and colour of a metal", "method": {"name": "r²SCAN", "program": "dft", "known_error": "In our tests on 21 metals, its reflectance near 633 nm missed the measured one by 4 percentage points in the median, but by 19 to 28 in copper, TiN and AuAl₂, and in an earlier test by 38 in VN."}, "notes": ["The spectrum is that of independent particles, without local fields or spin–orbit coupling. The free electrons' damping isn't calculated, but taken as 0.1 eV. The transitions between bands are smeared by 0.1 eV, and their lifetimes, which would smooth peaks and dips, are left out.", "A reflectance is a flat surface's at normal incidence, and the colour is that of its mirror reflection in daylight. They and ε are means over polarisations. The film is free-standing and has that mean ε, and the sunlight is AM1.5G. The sphere is far smaller than the wavelength, and a value for a range is a mean over photon energy.", "The lowest plasmon is taken as the first energy at which ε₁ rises through zero with an ε₂ under 2, or under 5 if that zero is sharp. The strongest peak of energy loss can lie far higher. Over 8 eV ε₁ often grazes zero, so the plasmon can be many eV wide, and another zero could have counted. Its energy hasn't been tested against measurement."], "structure": {"cell": {"a": 3.933, "c": 10.987}, "sites": [["Pt", "2e", 0, 0.5, 0.5], ["Pt", "2g", 0, 0, 0.3236], ["Pt", "4i", 0, 0.5, 0.1456], ["Ga", "2h", 0.5, 0.5, 0.3239], ["As", "1a", 0, 0, 0]], "relaxed_in": "r²SCAN", "starting_structure": "a calculated one, made by putting other elements into a structure from the Materials Project or the Crystallography Open Database and relaxing it with the learned potential PET-OMat"}, "values": {"unscreened_plasma_energy_of_free_electrons_eV": 2.72, "polarisation_of_plasmon_and_onset": "none, as they are those of the mean ε", "lowest_plasmon_eV": 21.47, "interband_onset_eV": null, "reflectance_percent": {"450 nm": 65, "550 nm": 66, "633 nm": 67, "650 nm": 67}, "permittivity_at_633_nm": {"ε1": -1.4, "ε2": 46}, "interband_ε2": {"0.5 eV": 22, "0.75 eV": 18, "1 eV": 22, "1.25 eV": 41, "1.5 eV": 48, "2 eV": 44, "3 eV": 15, "5 eV": 6.8}, "plasmonic_quality_−ε1/ε2_at_633_nm": 0.03, "colour_CIELAB": {"L*": 85, "a*": -1, "b*": 1, "C*": 1}, "sunlight_absorbed_by_an_opaque_piece_percent": 38, "daylight_through_a_10_nm_film_percent": 10, "width_of_hyperbolic_range_eV": 0.0, "absorption_of_a_small_sphere_in_water_um2_per_um3": {"400 to 700 nm": 9.7, "700 to 1350 nm": 1.8}, "mean_interband_ε2_from_800_to_2500_nm": 30}, "ground_state": {"method": "r²SCAN", "program": "dft", "energy_above_hull_meV_per_atom": 21, "magnetic_order": "none"}, "notes_on_the_results": {"notes": ["The free electrons' plasma energy is 2.72 eV (2.7 across c and 2.8 along c). The mean ε₁ first rises through zero at 0.42 eV, but with an ε₂ of 34 that is too damped to count as a plasmon. The lowest zero that is sharp, or has little loss, is the plasmon at 21.47 eV.", "Up to 8 eV, the mean ε₂ of the transitions between bands has a local peak of 57 at 1.7 eV. It is already over 1 at 0.3 eV, the lowest energy that is looked at, so no onset is given. A clear window, in which it stays under 1 just above the plasmon, is looked for only where the plasmon lies under 5 eV.", "At 633 nm, by axis, ε is −3.6 + 44i across c and 2.9 + 50i along c.", "The absorption of a small sphere of it in water has no strong, clear peak between 0.5 and 5 eV, but rises to 63 μm² per μm³ by 5 eV. The sphere's plasmon needs ε₁ near −3.5 and a small ε₂.", "From 4.97 eV to 5.60 eV, ε₁ is negative for one polarisation and positive for another, and that is the widest of several such stretches. But to count as hyperbolic it has to be larger in size than ε₂ in both, and no such range is 0.05 eV wide. Within that stretch it comes nearest at 5.07 eV, where ε is 0.58 + 6.6i across c and −0.58 + 7.0i along c."]}, "run_times": {"this_property": ["r²SCAN single point with independent-particle optics (11 atoms, 384 k-points, 192-point k-mesh for the optics, 187 bands, k·p interpolation between the k-points): 94 s on 4 vCPUs (AMD EPYC)."]}}